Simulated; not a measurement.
{"formula": "Cs2Sb4O11", "space_group": "C2/m", "property": "elastic stiffness", "method": {"name": "r²SCAN, from the stresses under strains of about 1% with the atoms relaxed, at 0 K", "program": "dft", "known_error": "In our tests of r²SCAN on semiconductors and insulators without moments, the bulk modulus was typically 6% from the measured one (167 crystals), and the shear modulus 4%, mostly too high (57)."}, "notes": ["The constants are the independent ones, in Voigt's notation, with x along a and y in the plane of a and b.", "The first three moduli are a polycrystal's, as Hill's means of Reuss's and Voigt's bounds, and they give the sound speeds and the Debye temperature. The hydrostatic bulk modulus is a single crystal's, in the limit of zero pressure. The minimum conductivity is Cahill's estimate of what vibrations alone would carry in the same solid fully disordered, at high temperature, and isn't the crystal's.", "An elastically stable crystal can still have unstable vibrations.", "The values leave out spin–orbit coupling.", "The remaining notes are on the crystal's structure and ground state.", "The gap in r²SCAN is typically 20 to 30% too narrow, by our tests."], "values": {"bulk_modulus_GPa": 88.7, "shear_modulus_GPa": 45.5, "young_modulus_GPa": 117, "poisson_ratio": 0.28, "elastically_stable": true, "elastic_constants_GPa": {"C11": 148, "C12": 53.3, "C13": 56.9, "C22": 175, "C23": 51.2, "C33": 172, "C44": 36.7, "C55": 48.2, "C66": 41.4, "C15": 30.4, "C25": 2.9, "C35": 2.6, "C46": 0.1}, "density_g_per_cm3": 5.59, "hydrostatic_bulk_modulus_GPa": 86.5, "bulk_modulus_bounds_GPa": [86.5, 90.9], "shear_modulus_bounds_GPa": [43.6, 47.5], "universal_anisotropy_index": 0.51, "bulk_over_shear_modulus": 1.95, "young_moduli_along_x_y_z_GPa": [103, 148, 143], "linear_compressibilities_along_x_y_z_per_TPa": [5.07, 3.3, 3.2], "longitudinal_sound_speed_km_per_s": 5.17, "transverse_sound_speed_km_per_s": 2.85, "mean_sound_speed_km_per_s": 3.18, "debye_temperature_K": 374, "minimum_lattice_thermal_conductivity_W_per_m_K": 0.94}, "structure": {"cell": {"a": 19.755, "b": 7.665, "c": 7.335, "beta": 96.34}, "sites": [["Cs", "4i", 0.0051, 0, 0.2508], ["Cs", "4i", 0.2265, 0, 0.0033], ["Sb", "4i", 0.4239, 0, 0.381], ["Sb", "4i", 0.4288, 0, 0.8991], ["Sb", "8j", 0.1742, 0.2444, 0.44], ["O", "4g", 0, 0.332, 0], ["O", "4i", 0.1598, 0, 0.3734], ["O", "4i", 0.3335, 0, 0.4875], ["O", "4i", 0.3847, 0, 0.1282], ["O", "4i", 0.4773, 0, 0.6532], ["O", "8j", 0.0905, 0.2491, 0.5736], ["O", "8j", 0.1268, 0.3032, 0.1968], ["O", "8j", 0.2385, 0.2152, 0.6644]], "relaxed_in": "r²SCAN", "starting_structure": "a measured one from the Crystallography Open Database"}, "ground_state": {"method": "r²SCAN", "program": "dft", "energy_above_hull_meV_per_atom": 0, "magnetic_order": "none"}, "run_times": {"this_property": ["r²SCAN relaxation in a fixed cell for the elastic constants, 9 runs (34 atoms, 48 k-points): from 15 s (4 steps) to 2.2 min (6 steps) on 16 vCPUs, summing to 8.7 min."]}}